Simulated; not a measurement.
{"formula": "Ba8Ca2Mg", "space_group": "C2/m", "property": "Bader charges", "method": {"name": "r²SCAN, with Bader's analysis of the density", "program": "our DFT code", "known_error": "In our tests on over 100 crystals, our DFT code's and VASP's mean charges of an element differed by 0.01 e in the median, and by about 0.3 e at most, in perchlorates, where our DFT code's match a calculation with all the electrons."}, "notes": ["Sites are numbered by element in the order of the structure's list, and are given only where an element's atoms differ by 0.05 e or more.", "A Bader charge is not an oxidation state: in a salt it's usually smaller, and in an alloy it also counts how the atoms share the space.", "Our own script averages the atoms' charges, and gives any maximum of the density on a bond between two like atoms of a non-metal or metalloid to those atoms.", "Electrons between the atoms, as in an electride, count as an atom's unless the density has a maximum there."], "caution": "The crystal's structure or ground state is in some doubt; see the notes after the results.", "values": {"mean_charges_e": {"Ba": 0.41, "Ca": -0.86, "Mg": -1.53}, "charges_of_unlike_sites_e": {"Ba1": 0.23, "Ba2": 0.33, "Ba3": 0.36, "Ba4": 0.7}, "mean_basin_volumes_Å3": {"Ba": 52.7, "Ca": 71.0, "Mg": 66.2}}, "structure": {"cell": {"a": 23.314, "b": 6.865, "c": 7.872, "beta": 87.55}, "sites": [["Ba", "4i", 0.0819, 0, 0.3982], ["Ba", "4i", 0.1605, 0, 0.8952], ["Ba", "4i", 0.2622, 0, 0.3373], ["Ba", "4i", 0.4597, 0, 0.2421], ["Ca", "4i", 0.3475, 0, 0.8061], ["Mg", "2a", 0, 0, 0]], "relaxed_in": "r²SCAN", "starting_structure": "a calculated one from the Alexandria database"}, "ground_state": {"method": "r²SCAN", "program": "our DFT code", "energy_above_hull_meV_per_atom": 31, "magnetic_order": "ferromagnetic", "kind_of_order_is_decided_in_this_method": false}, "notes_on_the_results": {"notes": ["The remaining notes are on the crystal's structure and ground state.", "The crystal's relaxation moved far from the starting structure.", "Another structure of this formula, one from Alexandria in space group C2/m too but with its atoms arranged differently, lies 8 meV per atom below the crystal.", "The magnetic order is undecided, since a rougher run with opposed spins, which are slight within the atomic spheres, ended near or below parallel spins and wasn't followed up. DFT often gives a metal weak moments that the real one lacks, so this one's may not be real."]}, "run_times": {"this_property": ["Our DFT code, r²SCAN single point with Bader charges (11 atoms, 160 k-points, spin-polarised): 13 min on 16 vCPUs (AMD EPYC)."]}}